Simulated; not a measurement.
{"formula": "TaMn3Pt12", "space_group": "P4/mmm", "property": "plasma frequency and Fermi velocity", "method": {"name": "r²SCAN", "program": "The DFT code and BoltzTraP2 26.3.1", "known_error": "In our tests on 28 metals, its plasma frequencies missed the measured ones by 13% in the median and were mostly too high, most of all in the magnets Fe and FeSn, at 1.7 and 2.6 times the measured."}, "notes": ["BoltzTraP2 interpolated the bands from 1377 irreducible k-points. The sums over the Fermi surface are at 300 K, without spin–orbit coupling. The plasma frequency is Drude's, unscreened. All electrons are taken to have one mean free path λ, which isn't calculated. Correlations that make electrons heavier are left out.", "These are the figures of the magnetic order that is given, and can change much with that order.", "The remaining notes are on the crystal's structure and ground state.", "r²SCAN can give a metal moments that are too large, or that the real one lacks, and can choose the wrong order."], "caution": "The crystal's structure or ground state is in some doubt; see the notes after the results.", "values": {"plasma_frequency_eV": 3.62, "rms_fermi_velocity_1e5_m_per_s": 3.43, "resistivity_times_mean_free_path_1e-16_ohm_m2": 14.6, "lowest_plasma_frequency_eV": 3.23, "highest_plasma_frequency_eV": 3.8, "resistivity_times_mean_free_path_along_best_axis_1e-16_ohm_m2": 13.2, "resistivity_times_mean_free_path_along_worst_axis_1e-16_ohm_m2": 18.5, "spin_polarisation_of_current_percent": -3}, "structure": {"cell": {"a": 3.935, "c": 15.645}, "sites": [["Ta", "1a", 0, 0, 0], ["Mn", "1b", 0, 0, 0.5], ["Mn", "2g", 0, 0, 0.2548], ["Pt", "1c", 0.5, 0.5, 0], ["Pt", "1d", 0.5, 0.5, 0.5], ["Pt", "2h", 0.5, 0.5, 0.2503], ["Pt", "4i", 0, 0.5, 0.1241], ["Pt", "4i", 0, 0.5, 0.376]], "relaxed_in": "r²SCAN", "starting_structure": "a calculated one from the Alexandria database"}, "ground_state": {"method": "r²SCAN", "program": "dft", "energy_above_hull_meV_per_atom": 11, "magnetic_order": "ferromagnetic", "kind_of_order_is_decided_in_this_method": false}, "notes_on_the_results": {"notes": ["The plasma frequency is 3.80 eV in the ab plane and 3.23 along c, with a root mean square of 3.62.", "The resistivity times λ is 13.2 × 10⁻¹⁶ Ω m² in the ab plane and 18.5 along c, with a harmonic mean of 14.6.", "The mean plasma frequency is 2.52 eV for the majority spin and 2.60 eV for the minority spin, which add in squares. In these sums the two spins have 0.38 and 0.27 states per eV and atom, with root-mean-square velocities of 3.12 and 3.82 × 10⁵ m/s. With one relaxation time, the current's spin polarisation is 3%, in favour of the minority spin.", "The remaining notes are on the crystal's structure and ground state.", "The magnetic order is undecided, since the lowest states are too close to rank with confidence."]}, "run_times": {"this_property": ["r²SCAN single point with band energies, 20 runs (16 atoms, 1,152 k-points, spin-polarised): from 42 s (bands at 44 k-points) to 2.8 min (bands at 160 k-points) on 16 vCPUs, summing to 36 min.", "BoltzTraP2, band interpolation and Boltzmann transport, 5 runs (16 atoms): from 6 s (26 bands, 44 irreducible k-points) to 24 s (27 bands, 1,377 irreducible k-points) on 4 vCPUs (AMD EPYC), summing to 54 s.", "Together these used 9.7 vCPU-hours."]}}